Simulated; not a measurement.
{"formula": "CuInGeS4", "space_group": "I-4", "property": "vacancy", "of": {"defect": "In vacancy", "ends_as": "Cu on In's site beside a vacancy of Cu", "charge": 0}, "method": {"name": "r²SCAN supercell, relaxed in a fixed cell", "program": "dft", "known_error": "In 25 pure metals the vacancy's energy was 0.3 eV from the measured one on average and up to 1.1 eV off, and five vacancies other than O's in compounds with a gap were 0.2 to 1.1 eV too low; no alloy or metallic compound was checked, and of magnetic compounds only two oxides, whose O vacancies were 0.3 and 0.9 eV too high."}, "notes": ["It is in a supercell of 63 atoms that repeats every 10.1 Å.", "In the compound the chemical potential of In is at most its element's, and wherever it is lower, the vacancy costs less by as much.", "This functional tends to spread holes that may really be localised, with a distortion and a deep level, and no starting structure was made to localise a single one.", "Only the neutral defect was calculated, though in a crystal with a gap a charged one may cost less.", "The remaining notes are on the crystal's structure and ground state.", "r²SCAN puts Cu's and Ag's filled d levels too high, so such a compound's gap is typically 0.6 to 1.1 eV too narrow, and can close."], "caution": "Some of these results are doubtful; see the notes after them.", "structure": {"cell": {"a": 5.573, "c": 10.092}, "sites": [["Cu", "2a", 0, 0, 0], ["In", "2b", 0, 0, 0.5], ["Ge", "2c", 0, 0.5, 0.25], ["S", "8g", 0.2264, 0.2444, 0.1342]], "relaxed_in": "r²SCAN", "starting_structure": "a calculated one from the Materials Project"}, "values": {"formation_energy_with_its_atom_put_in_its_element_eV": 3.5, "the_same_with_no_atom_moved_eV": 4.59, "element_as": "tetragonal In (space group I4/mmm)", "change_of_net_moment_muB": 2.9}, "ground_state": {"method": "r²SCAN", "program": "dft", "energy_above_hull_meV_per_atom": 0, "magnetic_order": "none"}, "notes_on_the_results": {"notes": ["Relaxing moves the nearest atoms: 4 S by 0.21 Å inwards on average. One Cu atom moves into the empty site and leaves its own, so the defect is an antisite beside a vacancy of Cu. The distances that shorten by 0.4 Å or more, to under 3.6 Å, are 1 Cu–S from 6.18 to 2.29 Å, 1 Cu–S from 4.72 to 2.30 Å and 1 Cu–S from 4.60 to 2.31 Å.", "The crystal's gap in r²SCAN is 1.56 eV, and the vacancy leaves 3.0 holes in the valence band or near it. Electrons or holes crowd the band of so small a cell, and an estimate of that, 0.13 eV, has been taken off the energy. Even so, the vacancy's energy can lie 0.5 eV from a lone one's.", "A learned potential (PET-OMat) gave DFT its first guess. It also pushed the atoms around this vacancy to look for other minima, and the lowest that it reached in that way led DFT to a higher form. Three further starting structures for DFT had a new bond between two of the vacancy's anions, or one anion moved into the empty site. Those gave no clearly lower form. The potential also relaxed nearby atoms of other elements into the empty site. Only its lowest result was a further starting structure for DFT, with one Cu moved in from 3.9 Å away. That led to the lowest form. No run began with a new bond between the anions around the site that the Cu left, which might lower the form with the moved Cu. A form with the site still empty could persist behind a barrier, which wasn't calculated. Such a search can miss a still lower form. Also relaxed: the same site from its first guess, 0.69 eV higher (its largest move is Cu's 0.16 Å); the same site from a pushed guess, 1.01 eV higher (its largest move is S's 1.06 Å and its shortest new contact is S–S at 2.06 Å); the same site from a starting structure with an anion in the empty site, 1.35 eV higher (its largest move is S's 2.45 Å and its shortest new contact is S–S at 2.06 Å). Part of that comparison is only on the relaxation's coarser k-points."]}, "run_times": {"this_property": ["The learned potential PET-OMat, relaxations of a supercell with a vacancy (62 atoms, 1 defect position): 33 s on 16 vCPUs (AMD EPYC).", "r²SCAN relaxation in a fixed cell, 10 runs (62 atoms, 4 k-points): from 18 s (6 steps) to 58 s (spin-polarised, 8 steps) on 16 vCPUs (AMD EPYC), summing to 5.9 min.", "r²SCAN single point, 18 runs (62 atoms, spin-polarised): from 17 s (4 k-points) to 58 s (3×3×3 k-mesh) on 16 vCPUs (AMD EPYC), summing to 8.6 min.", "r²SCAN single point, 2 runs (7 atoms): 6 s (36 k-points) and 11 s (243 k-points) on 4 vCPUs (AMD EPYC).", "r²SCAN relaxation in a fixed cell, 2 runs (4 k-points, 5 steps): 98 s (63 atoms) and 2.5 min (62 atoms) on 4 vCPUs (Intel Xeon).", "r²SCAN relaxation in a fixed cell (62 atoms, 4 k-points, spin-polarised, 5 steps): 3.5 min on 16 vCPUs (Intel Xeon).", "r²SCAN single point, 8 runs (62 atoms, 4 k-points, spin-polarised): 87 s to 5.0 min each on 4 vCPUs (Intel Xeon), summing to 24 min.", "r²SCAN single point (62 atoms, 3×3×3 k-mesh, spin-polarised): 7.5 min on 16 vCPUs (Intel Xeon).", "Together these used 8.8 vCPU-hours.", "Its runs, timed or not, include those on the perfect crystal, but not any shared ones behind its element's energy.", "Besides those, the learned potential PET-OMat, relaxations with an atom of another element moved into the empty site: 6 min on 16 vCPUs (AMD EPYC), for 64 vacancies at once."]}}